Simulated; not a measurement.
{"formula": "C6H4Cl2CuN2", "space_group": "P2_1/c", "property": "band gap and magnetic moments under pressure", "method": {"name": "r²SCAN+rVV10, from cells of slightly less and more volume with the shape and atoms relaxed, at 0 K", "program": "dft", "known_error": "In our tests of r²SCAN on nine mostly stiff crystals without moments, the gap's dE/d ln V was on average 1.0 eV from the measured one and its dE/dP 7 meV per GPa, though a soft crystal's error per GPa can be many times that, and those tests say nothing of a magnet's slopes."}, "notes": ["Its molecules, chains or layers are only weakly bound to one another, so the modulus, and any slope per GPa, is rough.", "The remaining notes are on the crystal's structure and ground state.", "r²SCAN binds monovalent Cu in halides too weakly against divalent Cu and the metal, by 0.3 to 0.5 eV for each Cu atom in our tests against measurement. So it makes the real CuCl, CuBr and CuI unstable, and halides with less Cu too stable.", "Without a U, the gap in r²SCAN+rVV10 of a compound with moments on an open d shell can be several times too narrow.", "r²SCAN+rVV10 can choose the wrong magnetic order, or give one to a crystal that really has none."], "caution": "Some of these results are doubtful; see the notes after them.", "values": {"gap_slope_with_pressure_meV_per_GPa": -81.3, "gap_slope_with_log_volume_eV": 1.18, "least_direct_gap_slope_with_log_volume_eV": 0.95, "log_moment_slope_with_log_volume": 0.03, "hydrostatic_bulk_modulus_GPa": 14.5}, "structure": {"cell": {"a": 3.722, "b": 26.957, "c": 8.213, "beta": 108.43}, "sites": [["Cu", "4e", 0.1896, 0.0579, 0.0422], ["C", "4e", 0.2109, 0.6927, 0.8222], ["C", "4e", 0.2858, 0.1492, 0.2377], ["C", "4e", 0.2736, 0.6105, 0.9555], ["C", "4e", 0.3539, 0.6612, 0.968], ["C", "4e", 0.4212, 0.181, 0.376], ["C", "4e", 0.4268, 0.5814, 0.0993], ["N", "4e", 0.1001, 0.7185, 0.7046], ["N", "4e", 0.3588, 0.1004, 0.2505], ["H", "4e", 0.1149, 0.1627, 0.1131], ["H", "4e", 0.0982, 0.5942, 0.837], ["H", "4e", 0.3519, 0.22, 0.3622], ["H", "4e", 0.3775, 0.5418, 0.0959], ["Cl", "4e", 0.0482, 0.0018, 0.8166], ["Cl", "4e", 0.4614, 0.6045, 0.581]], "relaxed_in": "r²SCAN+rVV10", "starting_structure": "a measured one from the Crystallography Open Database"}, "ground_state": {"method": "r²SCAN+rVV10", "program": "dft", "energy_above_hull_meV_per_atom": 283, "band_gap_eV": 1.03, "magnetic_order": "ferromagnetic", "kind_of_order_is_decided_in_this_method": false}, "notes_on_the_results": {"notes": ["With 2% less and more volume (steps of 0.02 in ln V), and the shape and atoms relaxed, in the same magnetic order, the pressure changes by +0.31 and −0.27 GPa, which is a bulk modulus of 14.5 GPa. Each 1% of volume changes a by 0.41%, b by 0.38% and c by 0.29%, and the angles too.", "The r²SCAN+rVV10 gap changes by −24 meV when squeezed and by +24 meV when stretched, so dE/d ln V is 1.18 eV and dE/dP is −81.3 meV per GPa.", "The least direct gap changes by −19 meV when squeezed and by +19 meV when stretched, so its dE/d ln V is 0.95 eV and its dE/dP is −65.2 meV per GPa.", "The integral of the spin density's size, which is 0.08 μB per atom, changes by −0.06% when squeezed and by +0.05% when stretched, so d ln m/d ln V is 0.03. The net moment doesn't change.", "A slope of under 1 eV in the volume is within the method's error, so even its sign is unsure.", "The remaining notes are on the crystal's structure and ground state.", "The magnetic order is undecided, since the lowest states are too close to rank with confidence.", "The gap depends on the order: in r²SCAN+rVV10 and on the same k-points, another state, with opposed spins and no net moment, has a gap that is 0.23 eV wider."]}, "run_times": {"this_property": ["r²SCAN+rVV10 relaxation in a fixed cell, 9 runs (60 atoms, 48 k-points, spin-polarised): from 1.8 min (1 step) to 5.8 min (8 steps) on 16 vCPUs, summing to 36 min.", "r²SCAN+rVV10 single point with band energies, 3 runs (60 atoms, 48 k-points, bands at 33 k-points, spin-polarised): 1.7 to 1.9 min each on 16 vCPUs (Intel Xeon), summing to 5.5 min.", "Together these used 11 vCPU-hours."]}}